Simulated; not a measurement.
{"formula": "LaPt4Ge12", "space_group": "Im-3", "property": "electron–phonon coupling and superconductivity", "method": {"name": "Harmonic phonons and their coupling to the electrons by linear response in r²SCAN, without spin–orbit coupling, and then the isotropic Eliashberg equations, with an assumed μ* of 0.13, the conventional value (arXiv:cond-mat/9604124), which we take at the phonons' root mean square energy", "program": "dft", "known_error": "In our tests on 39 superconductors it gave 0.3 to 5.5 times the measured transition temperature, and typically 1.3 times, on 20 its λ was typically 1.5 times the value inferred from experiment, and a few metals that hardly superconduct, or don't, got transitions of up to 12 K."}, "notes": ["The mesh of phonons stands for a supercell 15 Å wide. The electrons' smearing of 0.4 eV, with which the phonons were calculated, can hide a weak charge-density wave. For the sums over the Fermi surface, the phonons and their coupling were interpolated onto a much denser mesh.", "Our own script gets the gap at 0 K, which is Δ and not 2Δ, from the isotropic transition by Mitrović's fit, the coherence length from that gap, and the penetration depth from λ and the plasma energy, as means over directions for a crystal without defects."], "caution": "Some of these results are doubtful; see the notes after them.", "values": {"electron_phonon_coupling_lambda": 1.24, "lambda_by_the_element_that_moves": {"La": 0.14, "Pt": 0.32, "Ge": 0.78}, "three_lowest_branches_share_of_lambda_percent": 20, "most_strongly_coupled_share_of_the_zone_that_gives_half_of_lambda_percent": 48, "superconducting_temperature_K": 12, "superconducting_temperature_at_other_mu_star_K": {"0.10": 14, "0.16": 9.8}, "superconducting_temperature_anisotropic_K": 12, "superconducting_temperature_by_mcmillans_formula_K": 11, "superconducting_temperature_by_allen_and_dynes_formula_K": 12, "superconducting_gap_meV": 2.1, "gap_spread_percent": 11, "london_penetration_depth_nm": 81, "coherence_length_nm": 17, "sommerfeld_coefficient_with_phonon_enhancement_mJ_per_K2_per_mol_of_formula_units": 64, "states_of_both_spins_at_fermi_level_per_eV_per_atom": 0.71, "plasma_energy_eV": 3.6, "root_mean_square_fermi_speed_1e6_m_per_s": 0.37, "coupling_weighted_logarithmic_mean_phonon_energy_meV": 12, "coupling_weighted_root_mean_square_phonon_energy_meV": 16, "lambda_times_mean_square_phonon_energy_meV2": 330, "phonon_energy_below_which_half_of_lambda_lies_meV": 13, "highest_phonon_energy_meV": 29}, "measured": ["The measured superconducting critical temperature is 8.2 K, by resistivity and heat capacity, on a single crystal (Zhang et al., arXiv:1509.01084, 2015).", "The measured Sommerfeld coefficient is 80 mJ/K² per mole of formula units, by relaxation calorimetry, on a polycrystal (Amara et al., arXiv:2411.15052, 2024).", "A measured coefficient includes the enhancement of the electrons' mass by phonons and by spin fluctuations.", "Measured: Sommerfeld coefficient 4.47 mJ/(K²·mol of atoms) (filled skutterudite, specific heat).", "Measured: Sommerfeld coefficient 4.71 mJ/(K² mol of atoms) (by relaxation calorimetry, on a polycrystal).", "Measured: superconducting temperature 8.3 K (single crystal)."], "structure": {"cell": {"a": 8.659}, "sites": [["La", "2a", 0, 0, 0], ["Pt", "8c", 0.25, 0.25, 0.25], ["Ge", "24g", 0, 0.1508, 0.3554]], "relaxed_in": "r²SCAN", "starting_structure": "a calculated one from the Materials Project"}, "ground_state": {"method": "r²SCAN", "program": "dft", "energy_above_hull_meV_per_atom": 10, "magnetic_order": "none"}, "notes_on_the_results": {"notes": ["The density of states is averaged over much less than 0.1 eV, and a mean over that range differs from it.", "The anisotropic transition temperature is from equations that let the gap vary over the Fermi surface, and follow the density of states away from the Fermi level. At a quarter of that temperature, the middle 90% of the states at the Fermi level have gaps of 2.10 to 2.34 meV, a spread of 11% of their mean.", "With an eighth of the points on the mesh for the Fermi surface, λ comes out within 1%, and the transition within 0.1 K. The full mesh's density of states is within 3% of the converged one. The phonons' own mesh wasn't refined.", "The Fermi level lies on a narrow peak, where the density of states is 48% above its mean over about 0.2 eV either way. The smeared phonons don't feel that peak, and scattering would wash it out, so λ may be too high. Spin–orbit coupling is left out, which may matter with Pt."]}, "run_times": {"this_property": ["r²SCAN single point, 2 runs (17 atoms): 9 s (3×3×3 k-mesh) and 47 s (256 k-points) on 4 vCPUs (Intel Xeon).", "r²SCAN relaxation (17 atoms, 5×5×5 k-mesh, 2 steps): 7 s on 16 vCPUs (Intel Xeon).", "r²SCAN DFPT electron–phonon coupling with its ground state, Boltzmann resistivity and Eliashberg equations (17 atoms, 4×4×4 k-mesh, 2×2×2 q-mesh, 12×12×12 fine k- and q-mesh): 20 min on 60 vCPUs (Intel Xeon).", "Together these used 20 vCPU-hours."]}}